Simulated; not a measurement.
{"formula": "MoN2", "space_group": "P-6m2", "property": "dielectric response", "method": {"name": "r²SCAN perturbation theory, at 0 K", "program": "dft"}, "notes": ["In our tests on crystals that have gaps under 1.5 eV and no Pb or Bi, the electronic permittivity was up to 40% off.", "The indices and the reflectance, at normal incidence, hold well below the gap and above the vibrations, and the polarisability is by Clausius and Mossotti's relation. A single permittivity is a mean over directions, and the single index and the reflectance follow from the mean electronic permittivity. The principal indices are listed lowest first, and the birefringence is their spread.", "Tensors have x along a and y in the plane of a and b, and a Born tensor is that of the atom at its site's listed position, with a row for each direction of the field.", "The listed frequencies are harmonic, at Γ and transverse, with each degenerate set given once. Stability away from Γ wasn't calculated.", "The static permittivity is for a cell that keeps its shape, so it leaves out any part from a piezoelectric strain."], "caution": "Some of these results are doubtful; see the notes after them.", "structure": {"cell": {"a": 2.906, "c": 3.876}, "sites": [["Mo", "1a", 0, 0, 0], ["N", "2h", "1/3", "2/3", 0.3205]], "relaxed_in": "r²SCAN", "starting_structure": "a calculated one from the Open Quantum Materials Database"}, "values": {"static_permittivity": 14.9, "electronic_permittivity": 14.9, "ionic_permittivity": 0.02, "refractive_index": 3.86, "principal_refractive_indices": [3.603, 3.979, 3.979], "birefringence": 0.376, "reflectance_below_the_gap": 0.346, "electronic_polarisability_Å3_per_formula_unit": 5.56, "static_permittivity_tensor": [[15.8, 0, 0], [0, 15.8, 0], [0, 0, 13.0]], "electronic_permittivity_tensor": [[15.8, 0, 0], [0, 15.8, 0], [0, 0, 13.0]], "born_charges_e": [{"site": "Mo", "mean": -0.17, "tensor": [[0.08, 0, 0], [0, 0.08, 0], [0, 0, -0.68]]}, {"site": "N", "mean": 0.09, "tensor": [[-0.04, 0, 0], [0, -0.04, 0], [0, 0, 0.34]]}], "infrared_active_frequencies_cm-1": [573, 761], "permittivity_that_each_adds": [0.0, 0.02], "other_optical_frequencies_cm-1": [618, 1085], "highest_polar_longitudinal_frequency_cm-1": 763}, "ground_state": {"method": "r²SCAN", "program": "dft", "energy_above_hull_meV_per_atom": 41, "magnetic_order": "none"}, "notes_on_the_results": {"notes": ["The k-mesh may be coarse for the vibrations. It wasn't refined further, since a small error in their forces would change the static permittivity by under 4%.", "The least direct gap is only 1.30 eV in r²SCAN, whose gaps are usually too narrow, so the electronic permittivity and the figures that follow from it may be too large. In our tests r²SCAN's ε∞ was 7% above measurement in GaAs, but 29% in Cu₂O, whose band edge has d states.", "The lowest optical vibration's kinetic energy is 77% N and 23% Mo, and the highest one's 100% N.", "The remaining notes are on the crystal's structure and ground state.", "Another structure of this formula, one built by analogy in space group P6_3/mmc, lies 10 meV per atom below the crystal.", "At its size, the gap in r²SCAN is typically 20 to 40% too narrow, by our tests, and can be under half the real one."], "on_the_method": {"known_error": "In our tests against measurements, in r²SCAN, electronic permittivities over 5, in transition metals' compounds, were typically 16% too high (12 crystals), and static ones under 20 in those compounds were 13% off (10, mostly measured at room temperature)."}}, "run_times": {"this_property": ["r²SCAN DFPT Γ-point phonons, permittivity and Born charges with their ground state (3 atoms, 968 k-points, further k-points of its own for the field's response): 10 s on 4 vCPUs (Intel Xeon 6975P-C)."]}}